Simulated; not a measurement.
{"formula": "Sr3Ag2Sn3", "space_group": "Cmcm", "property": "Bader charges", "method": {"name": "r²SCAN, with Bader's analysis of the density", "program": "our DFT code", "known_error": "In our tests on over 100 crystals, our DFT code's and VASP's mean charges of an element differed by 0.01 e in the median, and by about 0.3 e at most, in perchlorates, where our DFT code's match a calculation with all the electrons."}, "notes": ["Sites are numbered by element in the order of the structure's list, and are given only where an element's atoms differ by 0.05 e or more.", "A Bader charge is not an oxidation state: in a salt it's usually smaller, and in an alloy it also counts how the atoms share the space.", "Our own script averages the atoms' charges, and gives any maximum of the density on a bond between two like atoms of a non-metal or metalloid to those atoms.", "Electrons between the atoms, as in an electride, count as an atom's unless the density has a maximum there.", "The values leave out spin–orbit coupling."], "structure": {"cell": {"a": 4.878, "b": 11.676, "c": 16.411}, "sites": [["Sr", "4c", 0, 0.1255, 0.25], ["Sr", "8f", 0, 0.4028, 0.109], ["Ag", "8f", 0, 0.2991, 0.5999], ["Sn", "4c", 0, 0.8298, 0.25], ["Sn", "8f", 0, 0.1133, 0.0381]], "relaxed_in": "r²SCAN", "starting_structure": "a calculated one from the Alexandria database"}, "values": {"mean_charges_e": {"Sr": 1.36, "Ag": -0.69, "Sn": -0.9}, "charges_of_unlike_sites_e": {"Sn1": -1.42, "Sn2": -0.64}, "mean_basin_volumes_Å3": {"Sr": 21.3, "Ag": 28.2, "Sn": 37.8}}, "ground_state": {"method": "r²SCAN", "program": "our DFT code", "energy_above_hull_meV_per_atom": 33, "magnetic_order": "none"}, "run_times": {"this_property": ["Our DFT code, r²SCAN single point with Bader charges (16 atoms, 240 k-points): 27 s on 16 vCPUs (AMD EPYC)."]}}